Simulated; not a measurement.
{"film": "amorphous In–Zn oxide (In:Zn = 1:3)", "defect": "an oxygen vacancy", "series": "Oxygen vacancies in amorphous In–Zn oxide (In:Zn = 1:3), from site to site", "method": "Plane-wave PAW DFT in our DFT code, at the one k-point (¼, ¼, ¼) and at the film's own fixed lattice. r²SCAN found the structures, with the middle of a smooth cutoff at 330 eV in the searches and then at 540 eV. HSE06, DD-PBE0 and HISS are single points at those structures, at 510 eV. DD-PBE0 has 1/ε∞ = 0.252 of exact exchange, by the film's calculated ε∞, and HISS is a double range-separated hybrid. An even number of electrons was relaxed without spin, and then tested for a lower magnetic state in r²SCAN, but in the hybrids only at saddles with a narrow gap. \"HSE06, relaxed\" is no single point, but has each structure converged again in HSE06. At each charge DFT relaxed starting structures about the site, and for a full shell that stayed there a learned potential proposed more. The lowest form at the site was taken, which needn't be the lowest in the cell. Where hops were searched, it then settled, step by step, into any lower minimum that it reaches with its electrons kept, either over less than 0.2 eV or, if that minimum is no hop away, by a way no higher than its lowest hop. Values are for the settled form unless they say otherwise. A vacancy lies at that O site of the perfect film which is left over when all O are matched to those by the least movement, so it can move while trapped electrons stay on some of the same metals. An ionised one often settles at another site, and its main level then includes that move. Annealing, which wasn't done, would let an ionised one find lower sites and the glass close up further about it, and so raise its levels. A formation energy has the Fermi level at the conduction edge, counts O from ½O₂ and H from ½H₂ at rest, and has Kumagai and Oba's correction for a charge's images. A level (q/q′) is the Fermi level at which those charges tie. Levels are counted from the same method's conduction edge in the perfect cell, with its atoms at rest, so a negative one is in the gap and a positive one in the band. That edge is at Γ, from a 2×2×2 mesh. Electrons that spread over more than a quarter of the atoms are the band's, and give no value. Atoms' shares and charges, lengths and harmonic wavenumbers are r²SCAN's. A free energy adds the ideal gas and three modes for each atom that comes or goes, and no other change in the film's vibrations or edges. To see whether the glass itself had relaxed, each full shell's form was undone, with any missing O put back in the best of up to 25 holes. A form one hop away wasn't, and may include such a gain. It's the end of one of the lowest few hops, and others may end lower. In, Ga and Zn count as bonded to O within 2.65, 2.35 and 2.5 Å, and to H within 2.45, 2.2 and 2.25. A bond to O is broken or made if it passes that by 0.15 Å on both sides. Coordinates are in Å from the O, the vacant site, the H or the middle of two H.", "film's_making": "The film is modelled by 7 cubic, periodic and stoichiometric cells of 153 atoms, with no surface and no hydrogen of their own. A learned potential cooled each from a melt, at 30 K/ps from 1,900 to 700 K, at no pressure. Most compositions were cooled more slowly, but those like this one then tend to crystallise. 3 more of this film's cells were dropped for beginning to crystallise. r²SCAN relaxed the cells to zero pressure, though a cube keeps a shear stress of about 1 GPa, and aged them: it put a vacancy (neutral, and +2) or a proton at each O, or a hydride beside each metal atom, relaxed, undid that and relaxed again, and kept any form that was over 0.04 eV lower with no O–O or metal–metal bond. A wider search can still find lower ones. A sputtered or ALD film isn't made so, and its structure may differ.", "known_errors": "At 34 sites r²SCAN's search was repeated with twice the effort and another seed. Of their 60 forms, 49 kept their energy within 0.05 eV. Seven came out lower, by up to 0.4 eV (about 30% of r²SCAN's gap), and four higher, by up to 0.75. Forms in five compositions were relaxed again in cells eight times as large, in r²SCAN at the lower cutoff and with no new search. Some bare vacancies then gave their electrons to the band, and fell by 0.4 to 1.5 eV (30% of r²SCAN's gap or more), so the small cell can hold forms that a film wouldn't. They were all three neutral ones whose filled level lay within 0.3 eV of the conduction edge, three of 13 from there to 0.7, and seven of nine at +1 within 0.6, but none of 13 deeper forms. With electrons kept at the defect, 39 levels moved by 0.05 eV (root mean square; 4% of that gap), and 81 formation energies by 0.06, but 20 others, in which more than five atoms move over 0.5 Å, by 0.18 (15%). At the same structures, 16 r²SCAN levels differed in VASP by 0.04 eV, and 40 formation energies by 0.07 (root mean squares; 3 and 5% of the gap). From each method's conduction edge, 29 levels lay on average 0.57 eV higher in r²SCAN than in the RPA with G₀W₀'s edge, and 0.40 higher in HSE06 (19 and 14% of G₀W₀'s gap). DD-PBE0's and HISS's differed from the RPA's by 2 and 5% of it (root mean squares), though their gaps are 17% wider. Where the ionised vacancy barely stays at its site, how far it settles depends on the search. ", "lab_check": "We found no measured thermodynamic level or formation energy of this defect in an amorphous film, so those and their trends with composition are unchecked. In crystalline ZnO, each method makes the vacancy deep, with no stable +1 charge, as is observed. Its filled level's depth there was 32% (1.0 eV) less than its absorption peak's energy in HSE06, which misses our bar of 0.8 eV, and 9 to 11% less in DD-PBE0 and HISS. With no bar set, 53 neutral vacancies' filled levels in amorphous InGaZnO₄ were compared with the mean optical depths of states in two sorts of transistor, which were put down to vacancies only by comparison with DFT. On average HSE06's were 17 and 31% too shallow, DD-PBE0's 36 and 13% too deep, and HISS's within 15%. HSE06's gap of amorphous InGaZnO₄ is 21% under measured ones, and DD-PBE0's and HISS's are 8 to 9% over.", "cell": {"atoms": "In18 Zn54 O81", "side_Å": 12.42, "film's_density_g/cm³": 6.03}, "site": "cell 7, site 131 (InZn3), an O that was chosen at random, apart from its cell's others", "that_O_in_the_perfect_film": {"its_metals_(and_how_many_O_each_has)": "Zn at 1.98 Å (4 O), Zn at 2.03 Å (5 O), Zn at 2.04 Å (4 O), In at 2.06 Å (5 O)", "Bader_charge_e": -1.28, "electron's_potential_energy_over_the_mean_at_O_eV": 0.02, "atoms_within_3.5_Å_xyz": "O 0.00 0.00 0.00; Zn -0.93 1.66 0.57; Zn 0.70 -0.17 -1.89; Zn 1.88 0.29 0.74; In -1.01 -1.70 0.56; O 2.16 1.06 -1.02; O 0.10 -1.83 2.29; O 0.56 2.95 0.51; O -0.17 -2.00 -2.43; O -2.72 -1.42 -0.74; O -1.73 1.32 2.31; O -2.21 2.10 -0.90; O 0.04 1.49 -2.92; O 2.88 -1.37 1.04; In 1.14 2.82 -1.49"}, "cell's_gap_eV": {"r²SCAN": 0.84, "HSE06": 1.93, "DD-PBE0": 2.64, "HISS": 2.81, "HSE06, relaxed": 1.99}, "calculated_static_permittivity_in_the_correction": 13.3, "charges": [{"charge": "+2", "starting_structures": "27, of which 1 went to another place or bonding", "has_settled_at_another_O_site": {"its_metals_(and_how_many_O_each_has)": "Zn at 1.93 Å (4 O), Zn at 2.03 Å (5 O), In at 2.09 Å (5 O)", "Bader_charge_e": -1.26, "electron's_potential_energy_over_the_mean_at_O_eV": 0.62}, "from_the_chosen_site_Å": 5.15, "film's_change": {"furthest_move": "O by 2.37 Å", "move_over_0.5_Å": "6 O, 1 Zn and 1 In", "bonds_broken": "2 In–O and 3 Zn–O", "bonds_made": "3 In–O and 4 Zn–O"}, "atoms_within_3.5_Å_xyz": "O -1.62 -0.64 0.07; Zn -1.36 0.70 1.56; O 1.85 0.87 0.78; In 1.69 -1.20 0.74; Zn 0.69 2.10 -0.13; Zn -0.90 -2.12 -0.98; Zn -0.32 0.53 -2.76; O 1.02 1.75 -2.00; O -0.95 2.66 0.81; O 0.74 -2.85 -0.15; O 0.10 -1.42 -2.60; O 0.01 1.02 3.01; O 2.83 -0.95 -1.33; O 0.97 -1.95 2.57; In -3.32 0.43 -0.81; O -2.17 1.04 -2.51; Zn -2.48 -2.00 1.44", "formation_energy_eV": {"r²SCAN": 0.95, "HSE06": 1.09, "DD-PBE0": 1.72, "HISS": 1.95, "HSE06, relaxed": 1.16}, "of_which_the_images'_correction_in_r²SCAN_eV": 0.33, "formation_energy_at_the_chosen_site,_before_it_settles_eV": {"r²SCAN": 2.19, "HSE06": 2.4, "DD-PBE0": 3.03, "HISS": 3.36, "HSE06, relaxed": 2.45}}, {"charge": "+1", "starting_structures": "3, of which 2 gave electrons to the conduction band", "trapped_electrons": {"of_the_highest_filled_level": "In with 4 O has 21% (and gains 0.39 e), Zn with 4 O has 5% (and gains 0.10 e)", "closest_of_those_metals": "In–Zn at 3.21 Å, against 3.36 in the perfect film"}, "film's_change": {"furthest_move": "Zn by 0.75 Å", "move_over_0.5_Å": "1 Zn and 2 O", "bonds_broken": "1 Zn–O", "bonds_made": "1 In–O and 2 Zn–O"}, "trapped_electrons'_Kohn–Sham_level_eV": {"r²SCAN": 0.01, "HSE06": -0.38, "DD-PBE0": -1.01, "HISS": -0.75, "HSE06, relaxed": -0.56}, "formation_energy_eV": {"r²SCAN": 3.01, "HSE06": 3.07, "DD-PBE0": 3.4, "HISS": 3.73, "HSE06, relaxed": 3.1}, "of_which_the_images'_correction_in_r²SCAN_eV": 0.11}, {"charge": "0", "starting_structures": "35, of which 10 gave electrons to the conduction band", "trapped_electrons": {"of_the_highest_filled_level": "In with 4 O has 19% (and gains 0.70 e), Zn with 3 O has 11% (and gains 0.26 e), Zn with 4 O has 5% (and gains 0.11 e)", "closest_of_those_metals": "In–Zn at 2.85 Å, against 3.36 in the perfect film"}, "film's_change": {"furthest_move": "Zn by 0.75 Å", "move_over_0.5_Å": "1 Zn and 2 O", "bonds_broken": "1 Zn–O", "bonds_made": "1 In–O and 2 Zn–O"}, "atoms_within_3.5_Å_xyz": "In -0.87 -1.36 0.47; Zn -0.96 1.49 0.52; Zn 0.67 -0.30 -1.97; O 1.82 0.82 -0.86; Zn 2.29 0.32 0.90; O 0.19 -1.70 2.27; O 0.52 2.86 0.59; O -2.10 2.05 -0.99; O -1.71 1.35 2.33; O -2.82 -1.36 -0.79; O -0.17 -2.02 -2.52; O 0.08 1.41 -2.94; In 1.05 2.73 -1.46; O -0.41 -3.43 -0.01", "trapped_electrons'_Kohn–Sham_level_eV": {"r²SCAN": -0.08, "HSE06": -0.58, "DD-PBE0": -1.23, "HISS": -0.96, "HSE06, relaxed": -0.72}, "formation_energy_eV": {"r²SCAN": 3.24, "HSE06": 3.04, "DD-PBE0": 3.07, "HISS": 3.43, "HSE06, relaxed": 3.04}}], "level_(+2/0)_from_the_conduction_edge_eV": {"r²SCAN": 1.14, "HSE06": 0.98, "DD-PBE0": 0.67, "HISS": 0.74, "HSE06, relaxed": 0.94}, "stable_charge_at_the_conduction_edge,_before_any_hop": {"r²SCAN": "+2", "HSE06": "+2", "DD-PBE0": "+2", "HISS": "+2", "HSE06, relaxed": "+2"}, "those_methods_agree_on_it": true, "levels_with_every_charge_at_the_chosen_site_eV": {"(+2/0)": {"r²SCAN": 0.52, "HSE06": 0.32, "DD-PBE0": 0.02, "HISS": 0.03, "HSE06, relaxed": 0.29}, "(+2/+1)": {"r²SCAN": 0.82, "HSE06": 0.67, "DD-PBE0": 0.37, "HISS": 0.37, "HSE06, relaxed": 0.64}, "(+1/0)": {"r²SCAN": 0.23, "HSE06": -0.02, "DD-PBE0": -0.33, "HISS": -0.3, "HSE06, relaxed": -0.06}}, "correlation_energy_U_there,_the_second_electron's_level_less_the_first's_eV": {"r²SCAN": -0.59, "HSE06": -0.69, "DD-PBE0": -0.7, "HISS": -0.68, "HSE06, relaxed": -0.7}, "notes": ["At charge +1, in r²SCAN, HSE06 and relaxed HSE06, the highest filled level lies over the conduction edge or within 0.6 eV of it, so in a larger cell the band may take its electrons.", "At charge 0, in r²SCAN, the highest filled level lies over the conduction edge or within 0.3 eV of it, so in a larger cell the band may take its electrons.", "At charge 0, r²SCAN's search found a way under 0.2 eV high on which it gives electrons to the conduction band."], "note_on_the_runs": "A run of rough relaxations has up to four, with the time of all and the steps of the longest.", "run_times": ["rough r²SCAN relaxations of a search, in our DFT code, 34 runs (152 to 153 atoms): 54 to 566 s each on 8 vCPUs (AMD EPYC, Intel Xeon).", "relaxations with a learned potential, and not DFT, 2 runs (152 atoms): 6 s each on one shared H100.", "r²SCAN relaxation and single point, in our DFT code, 6 runs (152 to 153 atoms): 156 to 285 s each on 8 vCPUs (AMD EPYC).", "single points in HSE06, DD-PBE0, HISS, with the search for lower states, in our DFT code, 5 runs (152 to 153 atoms): 32 to 115 s each on one H200.", "HSE06 relaxation and single point, in our DFT code, 5 runs (152 to 153 atoms): 18 to 46 s each on one H200.", "the molecule O₂ in each method, in our DFT code (2 atoms): 72 s on one H200.", "r²SCAN force constants by finite differences, in our DFT code (153 atoms): 171 s on 8 vCPUs (AMD EPYC).", "rough r²SCAN relaxations of a search, in our DFT code (153 atoms): 7 s on one H200.", "r²SCAN relaxation and single point, in our DFT code (153 atoms): 12 s on one H200.", "single points in r²SCAN, HSE06, DD-PBE0, HISS, with the search for lower states, in our DFT code (153 atoms): 113 s on one H200.", "single points in HSE06, with the search for lower states, in our DFT code (153 atoms): 38 s on one H200."]}